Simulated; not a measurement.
{"formula": "Na2In2SiS6", "space_group": "Cc", "property": "the band gap in LAK, TASK, mTASK or HLE17, semilocal stand-ins for a hybrid", "method": {"name": "a meta-GGA made for gaps, starting from the crystal as relaxed in r²SCAN", "program": "VASP 6.6.1", "settings": {"functional": "LAK"}, "run_in": "LAK", "in_general": "Each meta-GGA is self-consistent on the ground state's structure and magnetic order, without spin–orbit coupling. Against measured gaps, our mean signed errors for s–p semiconductors and for insulators over 4.5 eV were: TASK +0.1 and −0.5 eV, mTASK +0.4 and +0.5, LAK −0.2 and −2.4, HLE17 −0.3 and −1.7, and r²SCAN −0.6 and −2.5. All were low for oxides with empty d shells, and TASK averaged −0.7 in oxides and fluorides. VASP gives the levels, and our own scripts find the band edges. Any check in GPAW calls Libxc through a wrapper of our own for LAK and HLE17, and makes some of its PAW files afresh."}, "values": {"band_gap_in_LAK_in_eV": 3.11, "excess_of_the_least_direct_gap_over_the_band_gap_in_LAK_in_eV": 0}, "structure": {"cell": {"a": 12.023, "b": 7.901, "c": 12.318, "beta": 108.26}, "sites": [["Na", "4a", 0, 0.0718, 0], ["Na", "4a", 0.2199, 0.2915, 0.6811], ["In", "4a", 0.0433, 0.4116, 0.3175], ["In", "4a", 0.3606, 0.0524, 0.0157], ["Si", "4a", 0.2978, 0.2176, 0.2592], ["S", "4a", 0.0235, 0.279, 0.4901], ["S", "4a", 0.2235, 0.0071, 0.3188], ["S", "4a", 0.2243, 0.2354, 0.079], ["S", "4a", 0.256, 0.4432, 0.3359], ["S", "4a", 0.421, 0.2045, 0.6333], ["S", "4a", 0.4841, 0.2181, 0.3083]], "relaxed_in": "r²SCAN", "starting_structure": "a measured one from the Crystallography Open Database"}, "notes_on_the_results": {"notes": ["Band gap in LAK, by VASP, on the structure that r²SCAN gave: 3.11 eV, direct, at Γ.", "Band gap in r²SCAN itself, by our DFT code in the ground state: 2.85 eV, direct, at Γ."]}, "run_times": {"this_calculation": ["VASP, LAK ground state and band-edge search (22 atoms, 24 k-points): 24 min on 16 vCPUs (AMD EPYC)."]}}